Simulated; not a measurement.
{"formula": "Rb6MgF8", "space_group": "Fm-3m", "property": "Bader charges", "method": {"name": "r²SCAN, with Bader's analysis of the density", "program": "our DFT code", "known_error": "In our tests on over 100 crystals, our DFT code's and VASP's mean charges of an element differed by 0.01 e in the median, and by about 0.3 e at most, in perchlorates, where our DFT code's match a calculation with all the electrons."}, "notes": ["A Bader charge is not an oxidation state: in a salt it's usually smaller, and in an alloy it also counts how the atoms share the space.", "Our own script averages the atoms' charges, and gives any maximum of the density on a bond between two like atoms of a non-metal or metalloid to those atoms.", "The remaining notes are on the crystal's structure and ground state.", "The gap of a halide in r²SCAN is typically 25 to 35% too narrow, by our tests."], "values": {"mean_charges_e": {"Rb": 0.89, "Mg": 1.79, "F": -0.89}, "mean_basin_volumes_Å3": {"Rb": 25.5, "Mg": 4.7, "F": 17.0}}, "structure": {"cell": {"a": 10.932}, "sites": [["Rb", "24d", 0, 0.25, 0.25], ["Mg", "4a", 0, 0, 0], ["F", "8c", 0.25, 0.25, 0.25], ["F", "24e", 0.1877, 0, 0]], "relaxed_in": "r²SCAN", "starting_structure": "a calculated one, made by putting other elements into a structure from the Materials Project or the Crystallography Open Database and relaxing it with the learned potential PET-OMat"}, "ground_state": {"method": "r²SCAN", "program": "our DFT code", "energy_above_hull_meV_per_atom": 47, "magnetic_order": "none"}, "notes_on_the_results": {"notes": ["The basins leave out 10% of the cell, where the density is under 0.001 electrons per bohr³."]}, "run_times": {"this_property": ["Our DFT code, r²SCAN single point with Bader charges (15 atoms, 5×5×5 k-mesh): 15 s on 4 vCPUs (Intel Xeon)."]}}